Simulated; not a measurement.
{"formula": "SrCeI4", "space_group": "C2/c", "property": "surface energy and work function", "of": {"face": "(1 1 -1)", "termination": "half a plane of I, with I at 1.45 Å beneath it as cut"}, "method": {"name": "r²SCAN on a slab", "program": "dft", "known_error": "In our r²SCAN tests on four faces of Fe and Ni, work functions were 0.25 to 1.0 eV too low, and Fe's mean surface energy matched measurement; other magnets' are untested."}, "notes": ["The slab was started in the crystal's magnetic order, and no other was tried at the face.", "Its f electrons can settle in other orbitals than the crystal's, which isn't checked directly. In our tests that moved a metal's surface energy by about 0.1 J/m², and made an oxide's far too high.", "The surface stress is rough: in our test on one face of a metal, it went from 0.8 to 1.9 N/m with the mesh and the thickness.", "The moments are sizes, for each element's outermost atoms, however deep those lie. Each is within a sphere whose radius is about 0.4 of its atom's shortest bond, so a change in that bond at the face changes the value by that alone.", "The cut leaves half of one plane on each side, and a face that ends in a whole plane can have very different values.", "The cut breaks 5.5 Ce–I (3.34 to 3.45 Å), 2.8 Sr–I (3.54 Å) and 1.4 Ce–Ce (3.80 Å) bonds per nm², for the two new faces together.", "The slab's atoms weren't shaken in DFT, so any distortion that orders the orbitals at the face may have been missed. In our tests with a U on six faces whose ions have a choice of orbitals, shaking lowered two surface energies, by 12 and 23%.", "The slab is bare and stoichiometric. A learned potential (PET-OMat) chose its cut and starting positions, from which r²SCAN relaxed it. A reconstruction may have been missed, and no other thickness was tried.", "The values leave out spin–orbit coupling.", "The remaining notes are on the crystal's structure and ground state.", "r²SCAN leaves the 4f electron of trivalent Ce at the Fermi level, which can make an insulator a metal. A partly filled 4f shell has several states in r²SCAN, and a calculation can end in one that is up to 0.1 eV per atom above the lowest.", "Without a U, r²SCAN can turn an insulating oxide or halide with moments into a metal.", "r²SCAN can give a metal moments that are too large, or that the real one lacks, and can choose the wrong order."], "caution": "Some of these results are doubtful; see the notes after them.", "structure": {"cell": {"a": 10.354, "b": 15.004, "c": 7.539, "beta": 124.72}, "sites": [["Sr", "4e", 0, 0.1356, 0.25], ["Ce", "4e", 0, 0.5014, 0.25], ["I", "8f", 0.1233, 0.3224, 0.5883], ["I", "8f", 0.1943, 0.0614, 0.7612]], "relaxed_in": "r²SCAN", "starting_structure": "a measured one from the Crystallography Open Database", "slab": {"atoms": 48, "thickness_A": 13.3, "surface_cell": {"a": 9.77, "b": 14.87, "gamma": 86.8}}}, "values": {"surface_energy_J_per_m2": 0.21, "work_function_eV": 3.2, "tensile_surface_stress_averaged_over_directions_N_per_m": 0.2, "outer_atoms_move_out_from_slab_middle_A": {"I": -0.02}, "moment_within_spheres_of_topmost_atoms_μB": {"Ce": 1.56}, "their_moment_within_spheres_in_the_crystal_μB": {"Ce": 1.43}}, "ground_state": {"method": "r²SCAN", "program": "dft", "energy_above_hull_meV_per_atom": 0, "magnetic_order": "antiferromagnetic"}, "notes_on_the_results": {"notes": ["The atoms of so soft a crystal can stay where the learned potential left them, with forces under the limit, so the outer atoms' moves are unsure.", "In r²SCAN+U (U = 1 eV on Ce) the crystal is a metal. Here it's relaxed and cut without the U, which our slabs keep only for closed shells, or for magnets with a clear gap. The slab's d or f electrons may still have settled in other orbitals than the crystal's, which isn't checked directly.", "Another cut of this face gives 0.27 J/m².", "The remaining notes are on the crystal's structure and ground state.", "In its magnetic order, a distortion shifts atoms by up to 0.01 Å, which is averaged out in the structure that is given."]}, "run_times": {"this_property": ["The learned potential PET-OMat, first guess at the structure, which DFT may not use (24 atoms): 17 s on 4 vCPUs (AMD EPYC).", "The learned potential PET-OMat, screening and relaxations of candidate slabs, 3 runs (at most 96 atoms): from 84 s (1 face) to 4.8 min (15 faces) on 16 vCPUs (AMD EPYC), summing to 8.1 min.", "r²SCAN relaxation in a fixed cell, 4 runs (48 atoms, 12 k-points, spin-polarised, cell with vacuum): from 7.6 min (4 steps) to 25 min (6 steps) on 16 vCPUs (Intel Xeon), summing to 55 min.", "r²SCAN single point, 7 runs (spin-polarised): from 12 min (24 atoms, 216 k-points) to 26 min (48 atoms, 24 k-points, cell with vacuum) on 16 vCPUs (Intel Xeon), summing to 2.0 h.", "Together these used 49 vCPU-hours.", "These runs were for 4 cuts of its faces together."]}}